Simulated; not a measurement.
{"formula": "K4TiO4", "space_group": "P-1", "property": "orbital make-up of the electronic states", "method": {"name": "r²SCAN, with Löwdin's projections of the states", "program": "our DFT code", "known_error": "In our tests on 61 crystals, our DFT code and VASP agreed within 0.05 eV on a centre and 1 point on a share nine times in ten, but another choice of orbitals often changes a share by 10 to 60% of itself, and typically moves a centre by 0.1 eV, or by 0.3 for an early metal's d and 0.7 for a metal's p."}, "notes": ["Our DFT code projects the states on free atoms' orbitals, made orthogonal by Löwdin's method, and our own script averages over energy, so counts and shares are approximate.", "A shell's centre is the mean energy of the middle 80% of its filled states, over all its element's atoms, and its marks are the means around their 10% and 90% points. Its count includes its share of the bonds, so a formally empty shell has one too.", "What a shell has below the lowest energy that is counted, as in the 2s bands of N, O and F, is left out, so its count can be short.", "Energies are from the valence-band top, and states are counted down to −12 eV, or −17 for K 3p. A shell may have gaps between its marks, so its centre is a mean and needn't be a level. Weight in a distant band can pull a mark far out, and the centre too.", "The shares of the highest filled and the lowest empty state are means over any states that are degenerate with them. Those within 0.3 eV can differ, since a flatter band nearby can outweigh that state.", "The remaining notes are on the crystal's structure and ground state.", "In a wide-gap oxide of Ti, V, Nb, Ta, Mo or W, the gap in r²SCAN is typically 0 to 15% below the measured edge of absorption, by our tests."], "caution": "Some of these results are doubtful; see the notes after them.", "structure": {"cell": {"a": 6.372, "b": 6.436, "c": 9.471, "alpha": 72.39, "beta": 79.99, "gamma": 66.83}, "sites": [["K", "2i", 0.2198, 0.4632, 0.1217], ["K", "2i", 0.2479, 0.2679, 0.5329], ["K", "2i", 0.2488, 0.9202, 0.3403], ["K", "2i", 0.2782, 0.009, 0.9399], ["Ti", "2i", 0.271, 0.6561, 0.7473], ["O", "2i", 0.0462, 0.7887, 0.8769], ["O", "2i", 0.1224, 0.6688, 0.5945], ["O", "2i", 0.4453, 0.3564, 0.8433], ["O", "2i", 0.4522, 0.833, 0.69]], "relaxed_in": "r²SCAN", "starting_structure": "a calculated one from the Materials Project"}, "values": {"filled_shells": {"K 3p": {"electrons_per_atom": 6.0, "centre_eV": -12.29, "lower_mark_eV": -12.6, "upper_mark_eV": -12.0}, "Ti 3d": {"electrons_per_atom": 2.1, "centre_eV": -1.63, "lower_mark_eV": -1.8, "upper_mark_eV": -1.5}, "O 2p": {"electrons_per_atom": 5.1, "centre_eV": -1.01, "lower_mark_eV": -1.7, "upper_mark_eV": -0.1}}, "shares_within_0.3_eV_of_the_valence_band_top_percent": {"O 2p": 97, "the rest": 3}, "shares_within_0.3_eV_of_the_conduction_band_bottom_percent": {"O 2p": 2, "Ti 3d": 2, "the rest": 96}, "shares_of_the_highest_filled_state_percent": {"O 2p": 97, "the rest": 3}, "shares_of_the_lowest_empty_state_percent": {"O 2p": 1, "Ti 3d": 1, "the rest": 98}}, "ground_state": {"method": "r²SCAN", "program": "our DFT code", "energy_above_hull_meV_per_atom": 0, "magnetic_order": "none"}, "notes_on_the_results": {"notes": ["The highest energy at which K 3p holds most of the states is −11.89 eV, and the next band begins 9.95 eV above that.", "The rest of the states lies in shells that aren't named, such as most elements' outer s, or in no orbital, as between the atoms. At the conduction-band bottom it is so large that the named shells are a poor description. Most metals' empty p shells aren't projected on, so their neighbours' counts and shares take in part of that weight.", "The remaining notes are on the crystal's structure and ground state.", "Learned potentials relaxed some other structures of this formula and put them higher, and DFT didn't calculate them, so one may still be lower."]}, "run_times": {"this_property": ["Our DFT code, r²SCAN single point with density of states (18 atoms, 75 k-points, 600-point k-mesh for the density of states): 1.8 min on 16 vCPUs (Intel Xeon)."]}}